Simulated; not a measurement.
{"formula": "Ga2O3", "space_group": "C2/m", "property": "point defect", "of": {"defect": "interstitial Cr"}, "method": {"name": "HSE06 supercell at one k-point, with the atoms relaxed from where r²SCAN left them after a search in PBEsol, and corrected for its size, with r²SCAN's changes of energy in a larger supercell of 160 atoms", "program": "VASP 6.6.1, with our DFT code for the band gap and the permittivities, and pydefect 0.10.1 for the correction", "known_error": "Twelve levels of V to Ni in five semiconductors, none an oxide or halide, lay 0.2 eV too near the valence band on average and up to 0.75; those tests had no larger supercell and no relaxation in the hybrid. This method failed a later check on impurities of many sorts, though it would have passed without the cases in Ge. It missed 11 of 52 measured levels, and we allowed at most a fifth. With each missed one put at a band edge, it was off by 17% of the gap on average, and a guess of mid-gap by 24%. That leaves out 54 more, which it hadn't settled or hadn't been run for. Of the 33 in hosts other than Ge it missed 2, and was off by 9%, against that guess's 24%."}, "notes": ["Charges from +6 to 0 were calculated, in a supercell of 80 atoms whose images lie 9.5 Å apart. There, at one mean-value k-point, away from Γ, VASP relaxed 77 defect structures with PBEsol, and then, with r²SCAN, the best at each charge that the defect held. A relaxation stops, often at its first step in the second functional, once it is predicted to gain under 4 meV more in the first or 8 meV in the second, and that gain is counted. One that runs out of steps may have up to 50 meV left. The size correction (after Kumagai and Oba) uses a static permittivity of 10.0 to 12.4 by axis.", "Only its likeliest places were calculated, so a lower one may have been missed. Only the nearest neighbours are listed, so longer bonds may be left out.", "The remaining notes are on the crystal's structure and ground state.", "The gap in r²SCAN is typically 20 to 30% too narrow, by our tests."], "caution": "Some of these results are doubtful; see the notes after them.", "values": {"host_band_gap_eV": 4.21, "stable_charges": [4, 3, 1, 0], "further_charges_may_be_stable": true, "transition_levels": [{"charges": "+4/+3", "above_valence_band_eV": 0.53, "below_conduction_band_eV": 3.67}, {"charges": "+3/+1", "above_valence_band_eV": 3.66, "below_conduction_band_eV": 0.55}, {"charges": "+1/0", "above_valence_band_eV": 4.02, "below_conduction_band_eV": 0.19}]}, "structure": {"cell": {"a": 12.255, "b": 3.039, "c": 5.808, "beta": 103.81}, "sites": [["Ga", "4i", 0.0905, 0, 0.2948], ["Ga", "4i", 0.3413, 0, 0.1855], ["O", "4i", 0.1642, 0, 0.6092], ["O", "4i", 0.1733, 0, 0.0635], ["O", "4i", 0.4963, 0, 0.7562]], "relaxed_in": "r²SCAN", "starting_structure": "a measured one from the Crystallography Open Database"}, "ground_state": {"method": "r²SCAN", "program": "our DFT code", "energy_above_hull_meV_per_atom": 0, "magnetic_order": "none"}, "notes_on_the_results": {"notes": ["VASP then relaxed the perfect cell and eight of the defect's structures in HSE06, on the same lattice. The perfect cell's atoms moved by up to 0.01 Å, which gained 0.03 eV, and the defect's structures were given the same moves beforehand. The valence-band top is the perfect cell's highest level, moved by r²SCAN's step from its k-point to the true top. The gap of 4.21 eV is HSE06's by our DFT code on r²SCAN's structure, plus the 0.03 eV by which relaxing widened it at the cell's k-point.", "With r²SCAN, VASP also relaxed the states that are stable or nearly so in a larger supercell, of 160 atoms whose images lie 12.2 Å apart, and corrected them likewise. That changed their energies by +1.05 eV at +6, +0.79 eV at +5, +0.16 eV at +4, +0.20 eV at +3, +0.12 eV at +2, −0.02 eV at +1 and −0.06 eV at 0. HSE06 wasn't run in that cell, and its energies at those charges are given the same changes. A still larger cell might move a level by up to as much again, either way.", "As the Fermi level rises through the gap, the defect's charge goes from +4 to +3, then +1, then 0. (+4/+3) lies 0.53 eV above the valence-band top and 3.67 eV below the conduction-band bottom. (+3/+1) lies 3.66 eV above the valence-band top and 0.55 eV below the conduction-band bottom. It takes more than one electron at once, but there the charge +2 lies 0.03 eV higher, so near that a negative U isn't shown. (+1/0) lies 4.02 eV above the valence-band top and 0.19 eV below the conduction-band bottom. No negative state was found to be stable in the gap.", "Counting from the valence-band top, the study from r²SCAN's energies, in HSE06's gap of 4.18 eV on r²SCAN's structure, has (+4/+3) at 0.96 eV; (+3/+1) at 3.67 eV; (+1/0) at 3.87 eV.", "At a charge of +4, with two unpaired electrons and 89% of the atoms' spin on one Cr, it has 6 O at 1.78 to 2.09 Å, and one Ga atom has moved 1.6 Å away from it. At a charge of +3, with three unpaired electrons and 97% of the atoms' spin on one Cr, it has 6 O at 1.89 to 2.09 Å, and one Ga atom has moved 1.6 Å away from it. At a charge of +1, with five unpaired electrons and 82% of the atoms' spin on one Cr, it has 4 O at 1.93 to 2.20 Å, and one Ga atom has moved 0.7 Å away from it. At a charge of 0, with four unpaired electrons and 89% of the atoms' spin on one Cr, it has 4 O at 1.96 to 2.23 Å and 1 Ga at 2.30 Å.", "The defect's own relaxation in HSE06 gained 0.15 eV at +6, 0.13 eV at +5, 0.06 eV at +4, 0.06 eV at +3, 0.03 eV at +2, 0.03 eV at +1 and 0.05 eV at 0.", "The following capture's numbers are only for information, and aren't settled, since one of its two states isn't counted as stable. At a charge of +1 the defect can capture a hole from the valence-band top, which frees 3.63 eV. The atoms then move, by 8.8 amu^½ Å in mass-weighted distance, and give 1.51 eV to phonons, so the emission peaks at 2.12 eV. Of that relaxation, 0.39 eV is the correction for the cell's size, mostly for the ions' polarisation beyond it. The motion and its forces are only those within the cell. By the forces that set off that motion, the phonons' mean energy is 50 meV, and so the Huang–Rhys factor is 30. That makes the band 0.64 eV wide at half its height in the cold, and 0.75 eV at 300 K. The two states' parabolas cross 0.75 eV up, which is the classical barrier to capture without light. Any error in HSE06's gap passes into these energies. This capture is at the level (+2/+1), 3.63 eV above the valence-band top and 0.58 eV below the conduction-band bottom. That isn't among the levels above, since the state at a charge of +2 misses being stable by 0.03 eV where it comes nearest. In that state, with four unpaired electrons and 96% of the atoms' spin on one Cr, it has 3 O at 1.87 to 2.19 Å.", "At a charge of +4, +2 and 0 at least one starting structure didn't settle, or rearranged the whole cell, and is left out. Where Cr has a partly filled d or f shell, its levels are less sure, since its starting structures and spins come from semilocal functionals, and a hybrid too can misplace such a shell. No run was made at a negative charge, since the search stops where PBEsol shows no level of the defect's own for more electrons, so such a state isn't ruled out.", "HSE06 often makes so wide a gap too narrow, by a few tenths of an eV or, in the widest, by over 2 eV, so levels may lie further from one edge or both than is given, and one just inside the true gap may be missed.", "The functionals r²SCAN and HSE06 agree that this defect can turn positive (a donor level), and that it is stable at a charge of +4, +3, +1 and 0. A level counts here however deep it is, and needn't dope the crystal. Further charges may be stable in each. The defect has no settled list of charges in DD-RSH-CAM. Of the levels that can be compared, (+4/+3) differs most: r²SCAN and HSE06 put it 23% and 13% of the way up their gaps, and differ by 10% of the gap. Levels that aren't settled in DD-RSH-CAM are left out of this comparison, and the functionals may differ more on those. These results aren't independent: each hybrid starts from r²SCAN's structures and spins and tries no other charge, and r²SCAN takes HSE06's band edges.", "Across a series of dopants between the atoms in this crystal, r²SCAN, HSE06 and DD-RSH-CAM mostly agree on the trend of the levels that all three give as values. Among 9 dopants, 30 pairs of those levels have the same charges and lie at least 5% of the gap apart in some functional, and all three put 28 of these pairs in the same order. That leaves out any level that one of them doesn't settle, on which they may agree less. On whether a dopant can turn positive, negative, both or neither anywhere in the gap, they agree for 9 of the 9 whose stable charges all three give."]}, "run_times": {"this_property": ["Our DFT code, r²SCAN single point (10 atoms, 96 k-points): 14 s on 4 vCPUs (Intel Xeon).", "Our DFT code, HSE06 single point with band energies (10 atoms, 72 k-points, bands at 5 k-points): 32 s on 16 vCPUs (Intel Xeon).", "Our DFT code, r²SCAN single point with band energies (10 atoms, 200 k-points, bands at 4 k-points): 5 s on 4 vCPUs (Intel Xeon).", "Our DFT code, r²SCAN DFPT Γ-point phonons, permittivity and Born charges with their ground state (10 atoms, 96 k-points, further k-points of its own for the field's response): 20 s on 16 vCPUs (Intel Xeon).", "pydefect, finite-size charge corrections, 79 runs: 1 to 5 s each on 4 vCPUs, summing to 2.9 min.", "Its runs, timed or not, include those on the perfect crystal, and the semilocal search for the defect's structures."]}}